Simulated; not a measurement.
{"formula": "YFe5Al7", "space_group": "Imm2", "property": "relaxed structure and formation energy", "method": {"name": "r²SCAN", "program": "dft", "known_error": "On magnetic metals in our tests, it missed measured formation enthalpies by 0.08 eV per atom and volumes by 2% on average. Its competing phases and elements may have used any of our builds. Put on one zero, their energies agreed within 0.13 meV per atom in nine of ten, but about one magnetic run in fifty ended in another state."}, "notes": ["A learned potential took the relaxation's first steps, and DFT finished it. No distortion of lower symmetry was looked for, except any that an order of spins or orbitals brings, so the crystal may be unstable against one.", "The hull is built from a list of measured and predicted phases of these elements, in the same method. Most of those were relaxed by a learned potential and then loosely by DFT, which in a few left the potential's cell as it was.", "In our tests the cohesive energies of 22 transition metals missed by 0.4 eV per atom on average, and a compound carries its elements' errors in proportion.", "The states at the Fermi level are averaged over about 0.1 eV.", "A label such as Fe1 counts that element's sites, in the structure's order.", "The formation energy is relative to hcp Y (ferromagnetic in r²SCAN, unlike the real metal; the moments lower that metal by about 40 meV per Y atom), ferromagnetic bcc Fe and fcc Al.", "Our list of phases has no other structure of this formula, so none was compared.", "The relaxed crystal is itself among the listed phases, one from the Materials Project.", "r²SCAN puts the magnetic metals Cr, Fe and Co too low in energy beside many of their compounds, so one that has been made can seem unstable, most of all where that element is among its competing phases. In our tests, the formation energies of CoSb, Co₂P, Zr₂Co, HfCo₂, FeGe, FeSi and Cr₃Si lay about 0.1 to 0.2 eV per atom above measured ones, but those of Pt's alloys with Cr or Fe (CrPt₃, FePt, FePt₃ and Fe₃Pt) lay about as far below.", "r²SCAN can give a metal moments that are too large, or that the real one lacks, and can choose the wrong order."], "values": {"formation_energy_eV_per_atom": -0.358, "energy_above_hull_meV_per_atom": 0, "cohesive_energy_eV_per_atom": 4.4, "band_gap_eV": 0.0, "states_at_fermi_level_per_eV_per_atom": 0.39, "unenhanced_sommerfeld_coefficient_mJ_per_K2_per_mol_of_atoms": 0.92, "density_g_per_cm3": 4.9, "volume_Å3_per_atom": 14.51, "magnetic_order": "ferromagnetic", "kind_of_order_is_decided_in_this_method": true, "net_moment_μB_per_formula_unit": 10.55, "dimensions_of_bonding": 3, "is_polar": true, "nearest_neighbours_Å": {"Fe–Al": 2.49, "Fe–Fe": 2.49, "Y–Al": 2.92}, "neighbours": {"Y": "10 Al at 2.92 to 3.20 Å and 10 Fe (2 at 3.21, 4 at 3.29 and 4 at 3.35 Å)", "Fe1": "4 Fe at 2.51 Å, 6 Al (2 at 2.62, 2 at 2.65 and 2 at 2.73 Å) and 2 Y at 3.21 Å [distorted icosahedron]", "Fe2": "3 Fe (2 at 2.49 and 1 at 2.51 Å), 7 Al at 2.49 to 2.67 Å and 2 Y at 3.29 and 3.35 Å [icosahedron]", "Al1": "4 Fe at 2.63 Å, 9 Al at 2.68 to 3.18 Å and 1 Y at 3.00 Å", "Al2": "6 Fe (4 at 2.63 and 2 at 2.65 Å), 7 Al (1 at 2.78, 2 at 2.89 and 4 at 3.14 Å) and 1 Y at 2.92 Å", "Al3": "4 Fe at 2.52 Å, 6 Al (2 at 2.68, 2 at 2.72 and 2 at 2.79 Å) and 2 Y at 3.20 Å [distorted icosahedron]", "Al4": "5 Fe (2 at 2.49, 2 at 2.57 and 1 at 2.73 Å), 5 Al at 2.72 to 2.89 Å and 2 Y at 3.10 Å [distorted icosahedron]", "Al5": "5 Fe (2 at 2.60, 1 at 2.62 and 2 at 2.67 Å), 8 Al (4 at 2.72 to 2.79 and 4 at 3.14 to 3.18 Å) and 1 Y at 2.99 Å"}, "lowest_mixture_of_other_formulas": [{"formula": "YFe6Al6", "space_group": "Immm", "share_of_atoms": 0.5, "formation_energy_eV_per_atom": -0.329, "structure_is_from": "the Materials Project"}, {"formula": "YFe4Al8", "space_group": "I4/mmm", "share_of_atoms": 0.5, "formation_energy_eV_per_atom": -0.379, "structure_is_from": "the Materials Project"}], "energy_above_that_mixture_meV_per_atom": -4}, "measured": ["Measured on YFe5Al7 (I4/mmm): saturation moment per atom 0.446 μB (iron magnetization per formula unit)."], "structure": {"cell": {"a": 4.985, "b": 8.699, "c": 8.701}, "sites": [["Y", "2a", 0, 0, 0], ["Fe", "2b", 0, 0.5, 0.2682], ["Fe", "8e", 0.2501, 0.2498, 0.7553], ["Al", "2a", 0, 0, 0.3453], ["Al", "2a", 0, 0, 0.6646], ["Al", "2b", 0, 0.5, 0.7307], ["Al", "4d", 0, 0.2889, 0.5004], ["Al", "4d", 0, 0.3439, 0.0105]], "relaxed_in": "r²SCAN", "before_relaxation": {"source": "a calculated one from the Materials Project", "space_group": "Imm2", "cell": {"a": 5.028, "b": 8.637, "c": 8.64}, "sites": [["Y", "2a", 0, 0, 0], ["Fe", "2b", 0, 0.5, 0.2701], ["Fe", "8e", 0.2481, 0.2504, 0.7555], ["Al", "2a", 0, 0, 0.3449], ["Al", "2a", 0, 0, 0.6672], ["Al", "2b", 0, 0.5, 0.7274], ["Al", "4d", 0, 0.2885, 0.4999], ["Al", "4d", 0, 0.3433, 0.0132]]}}, "run_times": {"relaxation_and_ground_state": ["The learned potential PET-OMat, first guess at the structure, which DFT may not use (13 atoms): 19 s on 4 vCPUs (AMD EPYC).", "r²SCAN single point, 2 runs (13 atoms): 12 s (45 k-points, spin-polarised) and 15 s (256 k-points, light settings) on 4 vCPUs (AMD EPYC).", "r²SCAN single point, 21 runs (spin-polarised): from 9 s (13 atoms, 256 k-points, light settings) to 1.8 min (52 atoms, 150 k-points) on 16 vCPUs (AMD EPYC), summing to 9.2 min.", "r²SCAN relaxation, 4 runs (spin-polarised): from 20 s (13 atoms, 256 k-points, 6 steps) to 2.0 min (52 atoms, 60 k-points, 5 steps) on 16 vCPUs (AMD EPYC), summing to 3.4 min.", "r²SCAN single point with band energies (13 atoms, 600 k-points, bands at 233 k-points, spin-polarised): 50 s on 16 vCPUs (AMD EPYC).", "Together these used 3.6 vCPU-hours."]}}